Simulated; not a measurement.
{"formula": "CaCrO3", "space_group": "Pnma", "property": "refractive index and optical absorption", "method": {"name": "r²SCAN+U by independent particles, moved to HSE06's gap, without excitons, local fields, phonons or spin–orbit coupling", "program": "dft", "known_error": "We have no test on magnets, and in our tests on 54 other crystals with direct gaps over 1.2 eV, it missed the refractive index measured below the gap by 3% on average."}, "notes": ["The onsets share the error of HSE06's gap. In our tests on 44 magnetic insulators of 3d metals, HSE06 missed the measured gap, mostly an edge of absorption, by 0.7 eV on average, and was usually too wide.", "Coordinates of k are in the reciprocal axes of the conventional cell.", "The remaining notes are on the crystal's structure and ground state.", "r²SCAN+U can choose the wrong magnetic order, or give one to a crystal that really has none."], "caution": "Some of these results are doubtful; see the notes after them.", "values": {"refractive_index_at_long_wavelengths": 2.58, "electronic_permittivity": 6.64, "refractive_index_at_589_nm": 3.06, "refractive_index_at_589_nm_by_polarisation": {"along a": 2.84, "along b": 3.22, "along c": 3.09}, "birefringence_at_long_wavelengths": 0.209, "birefringence_at_589_nm": 0.374, "abbe_number": null, "onset_of_direct_absorption_at_1_per_μm_eV": 2.34, "onset_above_band_gap_eV": 0.27, "onset_of_direct_absorption_at_10_per_μm_eV": 2.37, "direct_absorption_at_589_nm_per_μm": 0, "efficiency_of_an_ideal_solar_cell_0.5_μm_thick_by_direct_absorption_percent": 13.6}, "structure": {"cell": {"a": 5.377, "b": 7.401, "c": 5.272}, "sites": [["Ca", "4c", 0.0399, 0.25, 0.4931], ["Cr", "4a", 0, 0, 0], ["O", "4c", 0.4861, 0.25, 0.5682], ["O", "8d", 0.2065, 0.536, 0.7177]], "relaxed_in": "r²SCAN+U (U = 1 eV on Cr)", "starting_structure": "a calculated one from the Materials Project"}, "ground_state": {"method": "r²SCAN+U", "program": "dft", "energy_above_hull_meV_per_atom": 46, "magnetic_order": "antiferromagnetic"}, "notes_on_the_results": {"notes": ["Every transition is moved up by 1.53 eV, which makes the least direct gap 2.34 eV, as in HSE06. The band gap in HSE06 is 2.07 eV, and without phonons nothing is absorbed between the two.", "The transition across r²SCAN+U's least direct gap, at a point near k = (0.45, 0.03, 0.4), is forbidden or nearly so: its Kane energy 2|p|²/m is under 0.01 eV. The first transition at that point whose mean Kane energy is 1 eV or more lies 2.61 eV higher. But absorption is strong just above that gap, so the transition across the least direct gap doesn't describe the edge.", "Up to 9 eV, the mean ε₂, smoothed, has 5 peaks, of which the lowest in energy and the most prominent are 11 at 2.7 eV, 5.3 at 3.9 eV, 6.9 at 5.4 eV and 6.4 at 6.4 eV.", "The mean index rises by 1.1462 from 656 to 486 nm, for an Abbe number of 1.8, which doesn't count, since the crystal absorbs at or near those wavelengths.", "Sunlight (AM1.5G) offers 13.1 mA/cm² above the band gap of 2.07 eV, of which a film 500 nm thick on a mirror, with no reflection at its front, absorbs 8.4. With only the radiative loss of a perfect absorber with that gap, a film's efficiency would be 13.6%. That is as uncertain as the absorption near the edge.", "The shift exceeds the gap that it corrects, so the strength of the absorption near the edge is uncertain. Where that absorption is strong, the index is uncertain too, even at long wavelengths. In a magnet one shift for all transitions is crude, and those within an ion's own shell, which colour many such crystals, are missing.", "The remaining notes are on the crystal's structure and ground state.", "In our tests on oxides of tetravalent or pentavalent Cr, so narrow a gap in r²SCAN with a U was typically a quarter of HSE06's. So it may be several times too narrow, though the only one that we could set against measurement was too wide."]}, "run_times": {"this_property": ["HSE06 single point with band energies (20 atoms, 32 k-points, bands at 2 k-points, spin-polarised): 5.4 min on 16 vCPUs (Intel Xeon).", "r²SCAN+U single point with independent-particle optics, 2 runs (20 atoms, 200 k-points, spin-polarised): 83 s (1 k-point for the optics, 65 empty bands) and 14 min (91 empty bands) on 16 vCPUs (Intel Xeon).", "Together these used 5.4 vCPU-hours."]}}